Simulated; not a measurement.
{"formula": "Fe7C3", "space_group": "Pnma", "property": "relaxed structure and ground state", "method": {"name": "LAK", "program": "VASP 6.6.1", "in_general": "The crystal is relaxed with density functional theory in VASP, a plane-wave PAW code, using LAK, a meta-GGA functional, with spin. DFT starts from a learned potential's guess (PET-MAD or PET-OMat) where that lies near the starting structure, and from the starting structure too where the guess goes far. A few collinear magnetic orders are tried wherever a moment survives, and the relaxation keeps the starting symmetry unless such an order lowers it. All this is at 0 K, for perfectly ordered crystals, without zero-point energy, spin–orbit coupling, a Hubbard U or long-range dispersion forces. VASP gives the energies, forces and stresses, and our own optimiser moves the atoms and the cell, with the stress corrected for the finite cutoff."}, "values": {"volume_Å3_per_atom": 9.65, "density_g_per_cm3": 7.35, "formation_energy_eV_per_atom": 0.379, "band_gap_eV": 0.0, "magnetic_order": "ferromagnetic", "net_spin_moment_μB_per_formula_unit": 17.18, "largest_atomic_spin_moment_μB": 2.7}, "structure": {"cell": {"a": 4.526, "b": 7.01, "c": 12.163}, "sites": [["Fe", "4c", 0.0639, 0.25, 0.1252], ["Fe", "4c", 0.2492, 0.25, 0.9175], ["Fe", "4c", 0.2461, 0.25, 0.7069], ["Fe", "8d", 0.065, 0.0648, 0.3125], ["Fe", "8d", 0.2499, 0.5668, 0.0234], ["C", "4c", 0.4775, 0.25, 0.0634], ["C", "8d", 0.024, 0.0295, 0.8414]], "relaxed_in": "LAK", "starting_structure": "a calculated one from the Materials Project", "before_relaxation": {"space_group": "Pnma", "cell": {"a": 4.517, "b": 6.857, "c": 11.762}, "sites": [["Fe", "4c", 0.077, 0.25, 0.1279], ["Fe", "4c", 0.2754, 0.25, 0.9123], ["Fe", "4c", 0.3022, 0.25, 0.6994], ["Fe", "8d", 0.058, 0.0637, 0.309], ["Fe", "8d", 0.2476, 0.5663, 0.0162], ["C", "4c", 0.4674, 0.25, 0.0613], ["C", "8d", 0.0436, 0.0261, 0.8521]]}}, "notes_on_the_results": {"notes": ["Relaxed Fe₇C₃: space group Pnma, 40 atoms in the primitive cell, 9.65 Å³ per atom, 7.35 g/cm³", "Neighbours: Fe1 and Fe4 have 3 C at 2.01 to 2.04 Å and 11 Fe at 2.60 to 2.73 Å. Fe2 has 3 C (1 at 2.05 and 2 at 2.07 Å) and 12 Fe at 2.56 to 2.73 Å. Fe3 and Fe5 have 4 C (2 at 2.07 to 2.08 and 2 at 2.46 to 2.53 Å, the nearest two 96 to 147° apart) and 11 Fe at 2.49 to 2.73 Å. C1 and C2 have 8 Fe (6 at 2.01 to 2.08 and 2 at 2.46 to 2.53 Å).", "Formation energy: 0.379 eV per atom, from ferromagnetic bcc Fe (space group Im-3m) and graphite (space group P6_3/mmc).", "Magnetism: ferromagnetic, with a net moment of 17.18 μB per formula unit (μ₀M = 2.075 T). The moments within atomic spheres, whose radii are about 0.4 of each atom's shortest bond and so grow with it, are Fe1 2.41, Fe2 2.70, Fe3 2.70, Fe4 2.36, Fe5 2.69, C1 −0.09, C2 −0.11 μB.", "This is the lowest state found from 33 collinear starts. On the structure relaxed from parallel spins, rougher runs with fewer k-points give the states these energies in meV per Fe, by the share of pairs that are opposed: parallel, 0; none of Fe5–Fe5 at 2.50 Å, all of Fe3–Fe3 at 2.50 Å, all of Fe2–Fe3 at 2.55 Å and all of Fe1–Fe4 at 2.62 Å, +55; none of Fe5–Fe5 at 2.50 Å, none of Fe3–Fe3 at 2.50 Å, none of Fe2–Fe3 at 2.55 Å and all of Fe1–Fe4 at 2.62 Å, +65; all of Fe5–Fe5 at 2.50 Å, all of Fe3–Fe3 at 2.50 Å, none of Fe2–Fe3 at 2.55 Å and none of Fe1–Fe4 at 2.62 Å, +106. With each relaxed and with the full k-points, the best other state lies 32 meV per Fe higher. The list leaves out further states, from +89 up.", "Band gap (LAK): none, so it is a metal. The density of states at the Fermi level, averaged over about 0.1 eV, is 0.38 per eV per atom. Its spin polarisation is 22%, in favour of the minority spin."]}, "run_times": {"this_calculation": ["The learned potential PET-OMat, first guess at the structure, which DFT may not use (40 atoms): 9 s on 4 vCPUs (AMD EPYC).", "VASP, LAK single point (40 atoms, 12 k-points, spin-polarised, light settings): 42 min on 4 vCPUs (AMD EPYC).", "VASP, LAK single point, 34 runs: from 23 min (40 atoms, 60 k-points, light settings) to 4.4 h (80 atoms, 30 k-points, spin-polarised, light settings) on 16 vCPUs, summing to 28 h.", "VASP, LAK single point, 2 runs (spin-polarised): 1.8 h (40 atoms, 126 k-points) and 2.8 h (80 atoms, 40 k-points, light settings) on 32 vCPUs (AMD EPYC).", "The learned potential PET-OMat, finite-difference Hessian to precondition DFT's relaxation, 6 runs (40 atoms): 14 to 22 s each on 4 vCPUs, summing to 1.7 min.", "VASP, LAK relaxation, 6 runs (40 atoms, spin-polarised): from 3.6 h (60 k-points, 8 steps) to 7.1 h (60 k-points, 15 steps) on 32 vCPUs, summing to 31 h.", "VASP, LAK single point with band energies (40 atoms, 120 k-points, bands at 84 k-points, spin-polarised): 2.4 h on 32 vCPUs (Intel Xeon).", "Together these used 1655 vCPU-hours."]}}